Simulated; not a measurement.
{"material": "A free film of cubic (Fm-3m) ZrO2 with (111) faces, 5 layers of cations thick, at its crystal's own lattice, with 4 × (H2O taken up) on each face of the cell", "series": ["A free film of ZrO2 with faces that come from the fluorite cube's {111}, 5 layers of cations thick, at its crystal's own lattice, with 4 × (H2O taken up) on each face of the cell. What changes is the phase and its face.", "A free film of cubic (Fm-3m) ZrO2 with (111) faces, 5 layers of cations thick, at its crystal's own lattice, with both faces ended alike. What changes is the ending.", "A free film of a compound in the phase cubic (Fm-3m) with (111) faces, 5 layers of cations thick, at its crystal's own lattice, with 4 × (H2O taken up) on each face of the cell. What changes is the compound.", "A free film of cubic (Fm-3m) ZrO2 with (111) faces, 5 layers of cations thick, at its crystal's own lattice, with n × (H2O taken up) on each face of the cell. What changes is the number n."], "method": "Plane-wave PAW DFT in VASP 6.6.1, with static nuclei and a 600 eV cutoff, on a neutral periodic film of Zr20O48H16 with 14 Å of vacuum and a dipole correction. It was cut from the crystal's r²SCAN+rVV10 structure (indexed on a cell of 5.080, 5.080 and 5.080 Å at 90.0°, 90.0° and 90.0°), with a face of 7.184 × 7.184 Å at 60.0°. Energies are on a 1×2 k-mesh that is shifted off Γ. Levels are on a 2×2 one with Γ, which can miss a band's edge, and so are HSE06's energies, as differences from r²SCAN+rVV10's. One-shot HSE06 is HSE06's energy and levels on r²SCAN+rVV10's orbitals, without self-consistency. There is no vibrational energy, substrate or electrode. The learned potential PET-MAD, with an electrostatic term of ours, relaxed 741 arrangements of a face on 1 cut of the crystal, with the inside held, and then 96 whole films. It also relaxed 1 start made from the forms that like films take at another thickness or strain, in a smaller cell or in a like compound. With steps from PET-MAD, r²SCAN+rVV10 relaxed 5 structures, and this is the lowest. The others ended +0.00, +0.00, +0.21 and +0.30 eV from it. One that only DFT keeps may have little or no barrier against leaving its phase. No larger cell was searched, and no other phase unless this film or a like one fell into it. Every atom was free, with no symmetry. The other functionals' values are single points on that structure and on its crystal's. By our own marks, a film keeps its phase if at most a twentieth of its middle layers' bonds break, as few are new, and as vectors they lie within 0.11 Å of the crystal's on average. A bond that moves by over 1.2 Å counts as broken.", "known_errors": ["r²SCAN+rVV10's adsorption energies of water, with no vibrations, against 10 heats measured on oxides' powders: 39% off on average (our mark is 25%), and 10 are too large in size; the changes between them are 59% off (mark 50%), and 26 of 33 go the right way. This missed our marks.", "r²SCAN+rVV10's adsorption energies of water and ammonia, with no vibrations, against 6 from thermal desorption off single faces of TiO2 and MgO: 24% off on average (our mark is 25%), and 5 are too large in size; the changes between them are 40% off (mark 50%), and 6 of 6 go the right way. This met our marks.", "r²SCAN+rVV10's surface energies with water, against 7 measured on powders: 62% off on average (our mark is 25%), and 0 are too large in size; the changes between them are 92% off (mark 50%), and 13 of 17 go the right way. This missed our marks.", "The crystals' ionisation energies in HSE06, one-shot or self-consistent, against 9 from photoemission on oxides and GaN: 7% off on average (our mark is 10%), and 3 are too large in size; the changes between them are 71% off (mark 50%), and 24 of 27 go the right way. This missed our marks.", "A search with twice the effort, from another seed, found a lower form, by over 0.02 J/m², in 3 of 34 films with an ending or moved ions that keep their phase. The largest gain was 0.09 J/m², or 8% of their mean surface energy.", "The records give the forms so found, but a film with no such start may have missed as much.", "With hydrogen on the faces, the levels depend on which of several nearly tied arrangements is lowest. In 33 of our first 94 watered films with several forms, those within 0.1 eV of each other differed by over 0.5 eV in the vacuum's step, and by up to 1.9 eV, or 30% of an ionisation energy.", "In PBEsol, Quantum ESPRESSO's energies for each area differ from VASP's by 1.1% on average, in 82 of our bare films.", "On average over the 319 of our bare ZrO2 films that had both, one-shot HSE06 differs from self-consistent HSE06 by 0.2% in the energy for each area, +0.05 eV (+0.6%) in the ionisation energy and +0.12 eV (+2.4%) in the gap."], "doubts": ["Some of these results are doubtful; see the notes after them."], "thickness_at_the_crystal's_density_nm": 1.47, "r²SCAN+rVV10_phase": "Of the 64 bonds that its middle has as cut, it has broken 0, and it has made 0 new. As vectors they lie 0.30 Å from the crystal's. The coordination there is 6.4. So it has left its phase, as it was cut. Of the compound's crystals that we calculated, each turned and strained to fit, the nearest to its middle is tetragonal (P4₂/nmc), with the atoms a root-mean-square 0.05 Å off, and the next is cubic P-43m (the rhombohedral R3m phase before any strain), at 0.18 Å.", "energies": {"about": "The film's energy over that of its crystal and the gases, for the area of its two faces, so it's their mean. The cell takes up 8 H2O, as free molecules at 0 K.", "excess_energy_J_per_m2": {"r²SCAN+rVV10": -0.575, "r²SCAN": -0.643, "PBEsol": -0.579, "LDA": -0.809, "one-shot HSE06": -0.471}, "the_compound's_usual_phase": "monoclinic (P2₁/c)", "the_film's_energy_over_that_phase's_crystal_and_the_gases_meV_per_cation": {"r²SCAN+rVV10": -22.1, "r²SCAN": -11.6, "PBEsol": -18.2, "LDA": -130.8, "one-shot HSE06": 42.9}, "its_own_crystal's_part_of_that_meV_per_cation": {"r²SCAN+rVV10": 138.1, "r²SCAN": 167.6, "PBEsol": 143.3, "LDA": 94.9, "one-shot HSE06": 174.4}, "coverage": "8.95 × (H2O taken up) per nm²", "energy_of_the_change_from_the_bare_film_eV": {"for": "each (H2O taken up)", "r²SCAN+rVV10": -1.288, "r²SCAN": -1.172, "PBEsol": -1.115, "LDA": -1.445, "one-shot HSE06": -1.003, "methods_agree_on_the_sign": "yes"}}, "r²SCAN+rVV10_stress": {"about": "The film's stress beyond its crystal's, as the mean of its two faces. It's positive where a face would shrink, and x is along the cell's first axis.", "excess_stress_N_per_m": {"xx": -0.6, "yy": -0.98, "xy": 0.34}}, "levels_eV": {"the_top's_vacuum_over_the_bottom's": {"r²SCAN+rVV10": 0.0, "r²SCAN": 0.0, "PBEsol": 0.0, "LDA": 0.0}, "about_the_edges": "Against the vacuum beside each face. The film's own edges are its last filled and first empty levels, wherever in the film they lie.", "the_film's_own_edges": {"r²SCAN+rVV10": {"top": {"ionisation_energy": 6.02, "electron_affinity": 1.25}, "bottom": {"ionisation_energy": 6.01, "electron_affinity": 1.25}, "gap": 4.76}, "one-shot HSE06": {"top": {"ionisation_energy": 6.75, "electron_affinity": 0.93}, "bottom": {"ionisation_energy": 6.75, "electron_affinity": 0.93}, "gap": 5.82}}}, "r²SCAN+rVV10_structure": {"about": "Coordinations are Hoppe's effective ones, with their weighted bond lengths. An anion's charge is Bader's, with its hydrogens'. A face's anions are those down to 1.2 Å under its outer layer of cations.", "space_group_within_0.05_A": "P2_1/m", "its_cut_leaves_two_like_faces": true, "the_crystal": {"coordination": 8.0, "bond_A": 2.2, "bader_charge_e": 2.72, "anions": ["8 O on 4 cations at 2.20 Å, -1.36 e"]}, "layers_of_cations_from_the_top": {"coordination": [6.0, 6.4, 6.4, 6.4, 6.0], "bond_A": [2.128, 2.145, 2.146, 2.145, 2.128], "bader_charge_e": [2.69, 2.69, 2.69, 2.69, 2.69]}, "spacings_between_them_A": [3.058, 3.027, 3.027, 3.057], "their_changes_from_the_crystal's_percent": [4.3, 3.2, 3.2, 4.2], "each_face's_anions_and_any_foreign_ones_inside": {"top": ["2 O on 3 cations at 2.07 Å, -1.29 e", "4 O on 4 cations at 2.25 Å, -1.33 e", "2 OH on 1 cation at 2.12 Å, -0.70 e", "2 OH on 3 cations at 2.35 Å, -0.72 e", "2 OH2 on 1 cation at 2.49 Å, -0.02 e"], "bottom": ["2 O on 3 cations at 2.07 Å, -1.29 e", "4 O on 4 cations at 2.25 Å, -1.33 e", "2 OH on 1 cation at 2.12 Å, -0.70 e", "2 OH on 3 cations at 2.35 Å, -0.72 e", "2 OH2 on 1 cation at 2.49 Å, -0.02 e"]}, "cell_A": [[7.184, 0.0, 0.0], [3.592, 6.221, 0.0], [0.0, 0.0, 31.9]], "fractional_positions": {"H": "0.9645 0.4654 0.7809; 0.4646 0.9653 0.7809; 0.2752 0.4861 0.7660; 0.4854 0.2759 0.7660; 0.9854 0.7759 0.7660; 0.7751 0.9861 0.7660; 0.1086 0.1092 0.7520; 0.6086 0.6091 0.7520; 0.2241 0.7248 0.2480; 0.7241 0.2248 0.2480; 0.8472 0.5583 0.2340; 0.3473 0.0582 0.2340; 0.5575 0.8481 0.2340; 0.0574 0.3481 0.2340; 0.8680 0.8688 0.2191; 0.3680 0.3688 0.2191", "O": "0.4306 0.4313 0.7629; 0.9306 0.9314 0.7629; 0.0194 0.5201 0.7597; 0.5194 0.0201 0.7597; 0.1242 0.1249 0.7225; 0.6242 0.6249 0.7225; 0.1599 0.6606 0.7008; 0.6599 0.1606 0.7008; 0.7904 0.7911 0.6719; 0.2903 0.2911 0.6719; 0.8402 0.3407 0.6622; 0.3401 0.8407 0.6622; 0.9696 0.9702 0.6234; 0.4696 0.4702 0.6234; 0.5067 0.0074 0.6121; 0.0067 0.5074 0.6121; 0.1407 0.1414 0.5765; 0.6407 0.6414 0.5765; 0.1793 0.6798 0.5662; 0.6793 0.1798 0.5662; 0.8124 0.8129 0.5285; 0.3124 0.3129 0.5285; 0.3492 0.8499 0.5184; 0.8492 0.3499 0.5184; 0.4835 0.4842 0.4816; 0.9835 0.9842 0.4816; 0.5205 0.0210 0.4715; 0.0205 0.5210 0.4715; 0.1536 0.1542 0.4337; 0.6535 0.6542 0.4337; 0.6920 0.1926 0.4235; 0.1920 0.6927 0.4235; 0.3260 0.3267 0.3879; 0.8260 0.8267 0.3879; 0.8631 0.3637 0.3765; 0.3631 0.8637 0.3765; 0.9927 0.9933 0.3378; 0.4927 0.4932 0.3378; 0.0423 0.5430 0.3281; 0.5423 0.0430 0.3281; 0.6728 0.6735 0.2992; 0.1728 0.1735 0.2992; 0.2085 0.7091 0.2775; 0.7085 0.2091 0.2775; 0.8132 0.8140 0.2403; 0.3132 0.3140 0.2403; 0.9020 0.4028 0.2371; 0.4020 0.9028 0.2371", "Zr": "0.9858 0.4865 0.6946; 0.4858 0.9865 0.6946; 0.9755 0.9761 0.6869; 0.4755 0.4761 0.6869; 0.8276 0.3283 0.5971; 0.3276 0.8283 0.5971; 0.3208 0.3214 0.5927; 0.8208 0.8215 0.5927; 0.6691 0.1699 0.5019; 0.1691 0.6698 0.5019; 0.6635 0.6643 0.4980; 0.1635 0.1643 0.4980; 0.5119 0.0126 0.4073; 0.0119 0.5126 0.4073; 0.0051 0.0058 0.4029; 0.5051 0.5057 0.4029; 0.3572 0.8579 0.3131; 0.8572 0.3579 0.3131; 0.8468 0.8476 0.3054; 0.3468 0.3476 0.3054"}}, "notes_on_the_results": {"doubts": ["This film has left the phase that it was cut from, so its values are those of what it became, and its energy for each area isn't that phase's surface energy. ", "The bare film keeps this phase only while its symmetry is held, and the ending's energy counts from that held film."]}, "run_times": ["a crystal's r²SCAN+rVV10 relaxation in VASP, with steps from PET-MAD, 2 runs (12 atoms): 330 to 446 s each on 8 vCPUs (Intel Xeon).", "a search of the faces with the learned potential PET-MAD, 5 runs (60 to 84 atoms): 528 to 1,144 s each on 16 vCPUs (AMD EPYC, Intel Xeon).", "a film's r²SCAN+rVV10 relaxation in VASP, with steps from PET-MAD, 12 runs (60 to 84 atoms): 541 to 2,723 s each on 16 vCPUs (AMD EPYC, Intel Xeon).", "relaxations with the learned potential PET-MAD, 4 runs (60 to 84 atoms): 88 to 130 s each on 8 vCPUs (AMD EPYC, Intel Xeon).", "a film's single points in VASP, in r²SCAN+rVV10, r²SCAN, PBEsol and the LDA, with Bader's charges by critic2, 2 runs (60 to 84 atoms): 847 to 1,768 s each on 16 vCPUs (AMD EPYC, Intel Xeon).", "a film's one-shot HSE06 single point in VASP, after one in r²SCAN+rVV10 (84 atoms): 1,868 s on 32 vCPUs (AMD EPYC).", "a crystal's single points in VASP, in r²SCAN+rVV10, r²SCAN, PBEsol and the LDA, with Bader's charges by critic2, 2 runs (12 atoms): 271 to 314 s each on 8 vCPUs (AMD EPYC).", "a crystal's one-shot HSE06 single point in VASP, after one in r²SCAN+rVV10, 3 runs (12 atoms): 185 to 311 s each on 8 vCPUs (AMD EPYC).", "a crystal's r²SCAN+rVV10 relaxation in VASP, with steps from PET-MAD, 10 runs (12 to 24 atoms): 274 to 1,537 s each on 16 vCPUs (AMD EPYC, Intel Xeon).", "a crystal's single points in VASP, in r²SCAN+rVV10, r²SCAN, PBEsol and the LDA, with Bader's charges by critic2 (12 atoms): 179 s on 16 vCPUs (AMD EPYC).", "a film's one-shot HSE06 single point in VASP, after one in r²SCAN+rVV10 (60 atoms): 1,046 s on 16 vCPUs (AMD EPYC).", "a molecule's r²SCAN+rVV10 relaxation in VASP, and its single points in the other functionals (3 atoms): 457 s on 16 vCPUs (AMD EPYC)."]}